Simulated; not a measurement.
{"formula": "Zr3Cu3Al2", "space_group": "P-62m", "property": "optical response and colour of a metal", "method": {"name": "r²SCAN", "program": "dft", "known_error": "In our tests on 21 metals, its reflectance near 633 nm missed the measured one by 4 percentage points in the median, but by 19 to 28 in copper, TiN and AuAl₂, and in an earlier test by 38 in VN."}, "notes": ["The spectrum is that of independent particles, without local fields or spin–orbit coupling. The free electrons' damping isn't calculated, but taken as 0.1 eV. The transitions between bands are smeared by 0.1 eV, and their lifetimes, which would smooth peaks and dips, are left out.", "A reflectance is a flat surface's at normal incidence, and the colour is that of its mirror reflection in daylight. They and ε are means over polarisations. The film is free-standing and has that mean ε, and the sunlight is AM1.5G. The sphere is far smaller than the wavelength, and a value for a range is a mean over photon energy. The dip is the lowest clear local minimum from 390 to 750 nm, and its place is only rough.", "r²SCAN puts the filled d bands of Cu too high, so any transitions from them begin too low, in a true metal by some tenths of an eV.", "The lowest plasmon is taken as the first energy at which ε₁ rises through zero with an ε₂ under 2, or under 5 if that zero is sharp. The strongest peak of energy loss can lie far higher. Over 8 eV ε₁ often grazes zero, so the plasmon can be many eV wide, and another zero could have counted. Its energy hasn't been tested against measurement."], "structure": {"cell": {"a": 6.091, "c": 4.258}, "sites": [["Zr", "3f", 0.3584, 0, 0], ["Cu", "3g", 0.7694, 0, 0.5], ["Al", "2d", "1/3", "2/3", 0.5]], "relaxed_in": "r²SCAN", "starting_structure": "a calculated one from the Alexandria database"}, "values": {"unscreened_plasma_energy_of_free_electrons_eV": 2.47, "least_unscreened_plasma_energy_over_polarisations_eV": 1.81, "polarisation_of_plasmon_and_onset": "across c", "lowest_plasmon_eV": 15.19, "interband_onset_eV": null, "reflectance_percent": {"450 nm": 50, "550 nm": 55, "633 nm": 50, "650 nm": 49}, "permittivity_at_633_nm": {"ε1": 5.5, "ε2": 21}, "dip_in_reflectance": {"wavelength_nm": 670, "reflectance_percent": 49}, "interband_ε2": {"0.5 eV": 56, "0.75 eV": 45, "1 eV": 35, "1.25 eV": 25, "1.5 eV": 21, "2 eV": 21, "3 eV": 12, "5 eV": 8.7}, "colour_CIELAB": {"L*": 78, "a*": -4, "b*": 4, "C*": 5}, "sunlight_absorbed_by_an_opaque_piece_percent": 45, "daylight_through_a_10_nm_film_percent": 23, "width_of_hyperbolic_range_eV": 0.0, "absorption_of_a_small_sphere_in_water_um2_per_um3": {"400 to 700 nm": 15, "700 to 1350 nm": 5.8}, "mean_interband_ε2_from_800_to_2500_nm": 35}, "ground_state": {"method": "r²SCAN", "program": "dft", "energy_above_hull_meV_per_atom": 107, "magnetic_order": "none"}, "notes_on_the_results": {"notes": ["The free electrons' plasma energy is 2.47 eV (2.7 across c and 1.8 along c). The plasmon is given for light polarised across c, where the crystal conducts best. That polarisation's ε₁ first rises through zero at 0.84 eV, but with an ε₂ of 43 that is too damped to count as a plasmon. The lowest zero that is sharp, or has little loss, is the plasmon at 15.19 eV.", "Up to 8 eV, the mean ε₂ of the transitions between bands has a local peak of 11 at 5.9 eV. For light polarised across c, the ε₂ of the transitions between bands is already over 1 at 0.3 eV, the lowest energy that is looked at, so no onset is given. A clear window, in which it stays under 1 just above the plasmon, is looked for only where the plasmon lies under 5 eV.", "At 633 nm, depending on the polarisation, it reflects 53% across c and 44% along c, a contrast of 9 points.", "The absorption of a small sphere of it in water has no strong, clear peak between 0.5 and 5 eV, but rises to 52 μm² per μm³ by 5 eV. The sphere's plasmon needs ε₁ near −3.5 and a small ε₂.", "From 2.13 eV to 3.46 eV, ε₁ is negative for one polarisation and positive for another, and that is the widest of several such stretches. But to count as hyperbolic it has to be larger in size than ε₂ in both, and no such range is 0.05 eV wide. Within that stretch it comes nearest at 2.40 eV, where ε is −7.2 + 17i across c and 6.4 + 12i along c."]}, "run_times": {"this_property": ["r²SCAN single point with independent-particle optics (8 atoms, 490 k-points, 107 bands, k·p interpolation between the k-points): 59 s on 4 vCPUs (Intel Xeon)."]}}